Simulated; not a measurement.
{"formula": "Cu2BCl6", "space_group": "Ibam", "property": "orbital make-up of the electronic states", "method": {"name": "r²SCAN+U+rVV10 (U = 3 eV on Cu), with Löwdin's projections of the states", "program": "our DFT code", "known_error": "In our tests on eleven compounds of Cr to Ni, VASP's U, which acts on other orbitals than our DFT code's, gave the d states 1 to 9 points more of the valence edge, in one made the lowest empty state another band's, and moved the d states' centre up by up to 0.4 eV and the anion's p down by up to 0.6 in the five where those were compared, while another choice of orbitals often changes a share by 10 to 60% of itself."}, "notes": ["Our DFT code projects the states on free atoms' orbitals, made orthogonal by Löwdin's method, and our own script averages over energy, so counts and shares are approximate.", "A shell's centre is the mean energy of the middle 80% of its filled states, over all its element's atoms, and its marks are the means around their 10% and 90% points. Its count includes its share of the bonds, so a formally empty shell has one too.", "Energies are from the Fermi level, and states are counted down to −12 eV, or −17 for B 2p and Cl 3p. A shell may have gaps between its marks, so its centre is a mean and needn't be a level. Weight in a distant band can pull a mark far out, and the centre too.", "The U lowers the filled states of the shell that it acts on and raises the empty ones, so these figures depend on its size.", "Densities of states are of both spins, and are converged to about 5%, except beside narrow peaks and in dips. Those at the Fermi level are averaged over about 0.1 eV, so beside a steep edge they take in its tail.", "The rest of the states lies in shells that aren't named, such as most elements' outer s, or in no orbital, as between the atoms. Most metals' empty p shells aren't projected on, so their neighbours' counts and shares take in part of that weight.", "The remaining notes are on the crystal's structure and ground state.", "r²SCAN+U+rVV10 can choose the wrong magnetic order, or give one to a crystal that really has none."], "caution": "The crystal's structure or ground state is in some doubt; see the notes after the results.", "structure": {"cell": {"a": 6.237, "b": 11.734, "c": 11.431}, "sites": [["Cu", "8j", 0.0052, 0.1758, 0], ["B", "4a", 0, 0, 0.25], ["Cl", "8j", 0.1456, 0.6532, 0], ["Cl", "16k", 0.1805, 0.0906, 0.34]], "relaxed_in": "r²SCAN+U+rVV10 (U = 3 eV on Cu)", "starting_structure": "a calculated one from the Alexandria database"}, "values": {"filled_shells": {"Cu 3d": {"electrons_per_atom": 9.6, "centre_eV": -2.54, "lower_mark_eV": -4.2, "upper_mark_eV": -0.8}, "B 2p": {"electrons_per_atom": 2.1, "centre_eV": null, "lower_mark_eV": null, "upper_mark_eV": -4.6}, "Cl 3p": {"electrons_per_atom": 5.3, "centre_eV": -3.05, "lower_mark_eV": -5.7, "upper_mark_eV": -1.0}}, "states_at_the_fermi_level_per_eV_per_atom": 0.12, "mean_states_per_eV_per_atom_in_ranges_from_the_fermi_level": {"−1.5 to 0 eV": 0.87, "−0.3 to 0 eV": 0.18, "0 to 0.3 eV": 0.16, "0 to 1.5 eV": 0.074}, "shares_at_the_fermi_level_percent": {"Cu 3d": 63, "Cl 3p": 34, "the rest": 3}, "states_at_the_fermi_level_per_eV_per_atom_of_its_element": {"Cu 3d": 0.33, "B 2p": 0.002, "Cl 3p": 0.059}}, "ground_state": {"method": "r²SCAN+U+rVV10", "program": "our DFT code", "energy_above_hull_meV_per_atom": 80, "magnetic_order": "antiferromagnetic", "kind_of_order_is_decided_in_this_method": false}, "notes_on_the_results": {"notes": ["Part of B 2p lies far down, among the s bands, which pull its lower mark down to −15.7 eV, and can pull its centre too, which comes out at −8.95 eV, so neither is given as a value.", "Within 1.5 eV of the Fermi level the density of states, per eV and atom and averaged over about 0.1 eV, is highest (1.76) at −0.80 eV. Within 1.5 eV of the Fermi level it is lowest (0.000) at the upper end of that range.", "The remaining notes are on the crystal's structure and ground state.", "The crystal's relaxation began in space group C2/c with 18 atoms in the primitive cell, and ended within 0.03 Å of the higher symmetry of space group Ibam.", "The magnetic order is undecided, since the lowest states are too close to rank with confidence.", "The electrons with a U may settle in several states, and this is the lowest that a search found in this cell.", "The crystal comes out as a metal with its U, which suits insulators: a U favours moments, and an order of charges or orbitals that would open a gap can be missed."]}, "run_times": {"this_property": ["Our DFT code, r²SCAN+U+rVV10 single point with density of states (18 atoms, 175 k-points, 768-point k-mesh for the density of states, spin-polarised): 6.0 min on 16 vCPUs (Intel Xeon)."]}}